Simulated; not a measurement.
{"step": "AlH2(CH3)* → AlH(CH3)* + H*", "face": "RuAl(100)", "about": "Part of a network of reactions for the thermal atomic layer deposition of RuAl on itself. The slab was cut from the crystal at rev-vdW-DF2's lattice (a = 2.993 Å), and is 8.8 Å thick, with its lowest 57% of atoms held and Al outermost. In rev-vdW-DF2 it had the lowest surface energy of 8 endings of 5 low-index faces that aren't polar, each in its smallest cell, at chemical potentials midway between those of the film's equilibria with its two neighbouring solids. In rev-vdW-DF2's tests of this slab with Cl, CO and an adatom, a finer k-mesh than the energies' moved an energy of adsorption by up to 0.02 eV (0.9%), a wider cell (where the site was the same) by 0.02 eV (0.9%), and more held layers by 0.02 eV (1.2%), where the percentages are of those energies' mean size.", "method": "Plane-wave PAW DFT in our DFT code. rev-vdW-DF2 made the structures and vibrations, from starts that learned potentials proposed, and r²SCAN+rVV10, optB88-vdW and RPBE are single points on those structures. optB88-vdW is close kin to rev-vdW-DF2, so their agreement shows little, and RPBE has no dispersion, so it binds large fragments too weakly. A star marks what is adsorbed. Each fragment is alone in its cell on a clean face, where a film that grows is crowded and rough. Energies are electronic, with no zero-point energy unless they say so. The slab is Al48Ru36, with its lowest 48 atoms held, in a cell of 1.07 nm² by 25 Å, with a dipole correction. Its k-mesh is 2×2 shifted for structures and 3×3 for energies, which are extrapolated from a Gaussian smearing of 0.2 eV. Each energy had a search for lower electronic states. rev-vdW-DF2's also tested for a magnet, and the other methods have spin only where it found one. Wavenumbers are with the slab held still, so by the reduced mass the stretch of a bond to one of its atoms is too low, by up to about half where that atom is much the lighter. Reactants and products are each at their lowest found, and apart, from runs that aren't among those timed here. Free molecules and solids were relaxed in rev-vdW-DF2 too, in cells and meshes of their own, and each method has one cutoff for them and the slab. Atoms count as bonded within 1.22 times the sum of their covalent radii plus 0.1 Å, and hollows of different stacking aren't told apart.", "search": "The learned potential PET-MAD began 18 scans and 40 guesses with the bonds half made, and refined the lowest, which it also tried at 24 other places. Another learned potential climbed from 32 copies of the lowest tops. DFT tried 2 of the lowest paths, and a lower one may exist. Moves between sites and conformers are taken to be faster than the step. One calculator jumped between all these structures, which is the likely cause of any warning on its trajectory's energy.", "known_errors": ["Against 15 barriers of small molecules on Ru, Rh, Ir and NiAl, derived from measurements (three are those of functionals that match molecular beams, one of them RPBE), the mean absolute error was 0.41 eV (46% of the mean size) in rev-vdW-DF2, 0.50 (55%) in r²SCAN+rVV10, 0.35 (39%) in optB88-vdW and 0.16 (18%) in RPBE. On average rev-vdW-DF2 put the 7 from the gas 0.56 eV (77%) too low, the 5 splittings on the surface 0.29 eV (31%) too low and the 3 recombinations 0.28 eV (22%) too high. In rev-vdW-DF2, 29 differences between them of over 0.2 eV (0.87 on average) were 58% off, and 86% had the right sign. So rev-vdW-DF2 missed our pass mark (0.2 eV and 25%, with differences under 50% off and 85% right in sign). RPBE met it. Trends between faces are barely tested. No measured case had a halogen, a precursor or a large ligand, or was on Mo or a silicide.", "In all 26 whole reactions that were checked against tabulated enthalpies (of metal halides, carbonyls and RuO₄), all four methods put the way from the gaseous precursor to the film too far uphill, by a mean 1.6 to 1.9 eV a molecule (47% to 57% of the mean size). Their spread doesn't show this error, and how it's shared among the steps is unknown.", "A random 162 steps were searched again on PET-MAD alone, about three times as hard and from another seed. In rev-vdW-DF2 its top was over 0.1 eV lower (about 14% of a typical barrier) in 24, and that much higher in 11. Only 10 of the lower ones were converged saddles that lead to the products, and those were at most 0.5 eV lower.", "As a test of the program alone, VASP made r²SCAN+rVV10 single points on the same structures for 1099 steps of smaller fragments without spin. Its barriers differed from our DFT code's by a mean 0.004 eV (0.6% of their mean size), and by at most 0.03."], "outcome": "The top is a saddle that was converged on DFT's forces, with a negative curvature along its mode. DFT relaxations from its two sides gave the structures before and after it. Those could stop at 0.05 eV/Å, so either may be a shelf and no true minimum.", "top_above_the_reactants_eV": {"rev-vdW-DF2": 1.15, "r²SCAN+rVV10": 1.35, "optB88-vdW": 1.11, "RPBE": 1.07, "range": "0.28 eV, 24% of their mean size (0.24 eV without RPBE)"}, "top_above_the_free_molecule_eV": {"rev-vdW-DF2": -1.27, "r²SCAN+rVV10": -1.32, "optB88-vdW": -1.28, "RPBE": -0.85, "range": "0.47 eV, 40% of their mean size (0.05 eV without RPBE)", "signs": "agree"}, "reaction_energy_eV": {"rev-vdW-DF2": 0.83, "r²SCAN+rVV10": 1.04, "optB88-vdW": 0.79, "RPBE": 0.75, "range": "0.29 eV, 34% of their mean size (0.25 eV without RPBE)", "signs": "agree"}, "rates": {"about": "By transition-state theory, at kT/h over the highest in free energy of the top and the two sides, with no tunnelling, diffusion or count of equivalent paths. Where two fragments meet, a constant is per site, and is to be multiplied by both coverages. The adsorbate's atoms vibrate harmonically on a rigid slab, with imaginary modes and those under 50 cm⁻¹ raised to that, which understates the entropy of what is loosely bound.", "°C": [200, 300, 400], "forward": {"rev-vdW-DF2_zero_point_change_to_the_top_eV": -0.08, "rev-vdW-DF2_prefactor_over_the_top_at_300_°C_per_s": "6.5e+12", "log10_rate_constant_per_s": {"rev-vdW-DF2": [1.4, 3.4, 4.9], "r²SCAN+rVV10": [-0.8, 1.6, 3.4], "optB88-vdW": [1.7, 3.7, 5.1], "RPBE": [2.2, 4.1, 5.5], "range": [3.0, 2.5, 2.1], "range_without_RPBE": [2.5, 2.1, 1.7]}}, "backward": {"rev-vdW-DF2_zero_point_change_to_the_top_eV": -0.04, "rev-vdW-DF2_prefactor_over_the_top_at_300_°C_per_s": "2.8e+12", "log10_rate_constant_per_s": {"rev-vdW-DF2": [9.5, 10.0, 10.4], "r²SCAN+rVV10": [9.6, 10.1, 10.5], "optB88-vdW": [9.4, 10.0, 10.4], "RPBE": [9.4, 10.0, 10.4], "range": [0.2, 0.1, 0.1], "range_without_RPBE": [0.2, 0.1, 0.1]}}, "from_the_gas": {"about": "Of an ideal gas that is trapped at every collision, and then either leaves or takes this step, on 15 sites a nm².", "collisions_per_site_and_s_at_10_Pa": [12000.0, 11000.0, 10000.0], "log10_chance_per_collision": {"rev-vdW-DF2": [0.0, 0.0, 0.0], "r²SCAN+rVV10": [0.0, 0.0, 0.0], "optB88-vdW": [0.0, 0.0, 0.0], "RPBE": [0.0, 0.0, 0.0], "range": [0.0, 0.0, 0.0], "range_without_RPBE": [0.0, 0.0, 0.0]}}}, "in_rev-vdW-DF2": {"apart": {"AlH2(CH3)*": "Al to 4 Al and 1 Ru; H to 1 Al (×2)", "AlH(CH3)*": "Al to 4 Al and 1 Ru; H to 1 Al", "H*": "H to 1 Al"}, "along_the_path": {"before": {"eV_against_the_top_on_the_structures_mesh": -0.63, "parting_Al1–H7_Å": 1.78, "bonded": "Al to 4 Al and 1 Ru; C to 1 Al; H to 1 Al (×2)"}, "top": {"eV_against_the_top_on_the_structures_mesh": 0.0, "parting_Al1–H7_Å": 3.57, "bonded": "Al to 4 Al and 1 Ru; H to 1 Al; H to 2 Al"}, "after": {"eV_against_the_top_on_the_structures_mesh": -0.34, "parting_Al1–H7_Å": 4.95, "bonded": "Al to 4 Al and 1 Ru; H to 1 Al (×2)"}}, "at_the_top": {"bonds_to_the_slab_Å": {"Al1–Ru(s)": [2.46], "Al1–Al(s)": [2.58, 2.83, 2.84, 3.02], "H6–Al(s)": [1.76], "H7–Al(s)": [1.81, 1.99]}, "own_bonds_Å": {"Al1–C2": 1.97, "C2–H3": 1.1, "C2–H4": 1.1, "C2–H5": 1.1, "Al1–H6": 1.77}, "bader_charge_e": -0.51, "bader_charges_e": {"Al1": 1.87, "C2": -0.73, "H3": 0.0, "H4": 0.0, "H5": 0.01, "H6": -0.87, "H7": -0.8}, "work_function_eV": {"clean": 3.36, "with_it": 3.7}, "d_band_centre_of_the_bonded_atoms_when_clean_eV": -1.24, "largest_move_of_a_slab_atom_Å": 0.53, "wavenumbers_cm-1": "58 71 93 156 214 240 261 576 616 633 645 653 1150 1167 1214 1312 1394 1399 2933 3003 3020", "structure_Å": "Al1 0.00 0.00 1.71; C2 -0.66 -0.14 3.56; H3 -0.31 0.71 4.16; H4 -0.29 -1.06 4.03; H5 -1.76 -0.15 3.59; H6 1.73 0.32 1.91; H7 -3.55 0.30 1.51; Ru(s) -0.28 -0.07 -0.74; Al(s) -2.57 -0.44 0.18; Al(s) 0.22 -2.31 0.07; Al(s) -0.70 2.18 0.04; Al(s) 2.04 0.38 0.18; Al(s) -4.69 1.11 0.09"}}, "notes": ["No barrier was sought between the gas and its adsorbed state."], "doubts": ["Some of these results are doubtful; see the notes after them."], "notes_on_the_results": {"doubts": ["On a rigid slab the saddle has no imaginary mode, so its lowest one is left out of the rates."]}, "run_times": ["a search for a fragment's poses with the learned potential PET-MAD (91 atoms): 202 s on 16 vCPUs (AMD EPYC).", "a search for a step's saddles with the learned potential PET-MAD (91 atoms): 1,474 s on 16 vCPUs (AMD EPYC).", "rev-vdW-DF2 search for a saddle and its ends in our DFT code, with the learned potential PET-MAD choosing the steps (91 atoms): 844 s on 16 vCPUs (AMD EPYC).", "rev-vdW-DF2 relaxation of a slab in our DFT code (84 atoms): 28 s on 16 vCPUs (AMD EPYC).", "rev-vdW-DF2 single point on a slab in our DFT code, with a search for lower electronic states, 3 runs (84 to 91 atoms): 19 to 319 s each on 16 vCPUs (AMD EPYC).", "r²SCAN+rVV10 single point on a slab in our DFT code, with a search for lower electronic states, 2 runs (84 to 91 atoms): 89 to 194 s each on 16 vCPUs (AMD EPYC).", "optB88-vdW single point on a slab in our DFT code, with a search for lower electronic states, 2 runs (84 to 91 atoms): 42 to 63 s each on 16 vCPUs (AMD EPYC).", "RPBE single point on a slab in our DFT code, with a search for lower electronic states, 2 runs (84 to 91 atoms): 21 to 48 s each on 16 vCPUs (AMD EPYC).", "searches for saddles and their ends with a learned potential, and not DFT (91 atoms): 30 s on one shared H100.", "rev-vdW-DF2 force constants of an adsorbate by finite differences in our DFT code, 2 runs (91 atoms): 294 to 450 s each on 16 vCPUs (AMD EPYC)."]}